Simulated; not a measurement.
{"formula": "NpPu2Cl8", "space_group": "C2/m", "property": "magnetic ordering temperature, exchange couplings and magnons", "method": {"name": "r²SCAN+rVV10 fit to collinear orders' energies, with a classical Monte Carlo", "program": "The DFT code and UppASD 6.0.2", "known_error": "Our tests had too few crystals with such spins to give its error."}, "notes": ["These values belong to the calculated collinear order, which may well not be the real one, and another order would have others.", "The couplings are from the energies of collinear orders, with the relaxed crystal held. 19 runs were made, in cells of up to 22 atoms. The k-meshes have 36 to 80 points. The order's distortion, which is averaged out of the structure, is left out of these runs too. It lowers the calculated order, so the model can understate that order's stability and its ordering temperature.", "The Curie–Weiss temperature is much rougher than an ordering temperature, and can have the wrong sign where couplings compete.", "With the same couplings, quantum spins S would have mean-field and Curie–Weiss temperatures (S + 1)/S times as large as these classical ones.", "The remaining notes are on the crystal's structure and ground state.", "A partly filled 5f shell has several states in r²SCAN, and a calculation can end in one that is up to 0.1 eV per atom above the lowest, with another gap and another ranking of the magnetic orders.", "r²SCAN+rVV10 can choose the wrong magnetic order, or give one to a crystal that really has none."], "caution": "Some of these results are doubtful; see the notes after them.", "structure": {"cell": {"a": 19.769, "b": 4.292, "c": 6.638, "beta": 82.75}, "sites": [["Np", "2a", 0, 0, 0], ["Pu", "4i", 0.3336, 0, 0.6529], ["Cl", "4i", 0.0984, 0, 0.5785], ["Cl", "4i", 0.1388, 0, 0.052], ["Cl", "4i", 0.2671, 0, 0.2957], ["Cl", "4i", 0.4789, 0, 0.7535]], "relaxed_in": "r²SCAN+rVV10", "starting_structure": "a calculated one from the Alexandria database"}, "values": {"neel_temperature_K": null}, "ground_state": {"method": "r²SCAN+rVV10", "program": "dft", "energy_above_hull_meV_per_atom": 196, "magnetic_order": "antiferromagnetic", "kind_of_order_is_decided_in_this_method": false}, "notes_on_the_results": {"notes": ["The fit is too poor for any of the figures below to be given as a value. Such a misfit comes from couplings of more than two spins, from orbitals that are filled differently in different orders, or from longer couplings than could be fitted.", "They are fitted to E = −Σ J e·e over pairs of unit vectors, so a positive J favours parallel spins. There are 7 couplings, out to 7.9 Å, which take in those of longer bonds. Of the couplings, 6 are too small to tell from none, and taken as none. The fit has no separate term for one bond within that reach, at 7.63 Å, so its coupling is either missing or taken in by others. The model lacks a coupling between spins two steps apart along a row of neighbours, at 8.6 Å, which no order in a merely doubled cell can show. The fit misses the energies by 720 meV per spin, where those energies span 2300 meV per spin. The spins are Pu 5.3 μB, by the orders' net moments. Spin–orbit coupling is left out, and the functional describes the f moments of Pu badly, so what follows may be far from the truth.", "The chief couplings in meV, each with the first atom's number of such neighbours and how their spins lie: Pu–Pu +519.3 (2 at 6.64 Å, opposed).", "All of one atom's couplings add up to: Pu −1040 meV. In such a sum each counts as positive where it favours this order. In the model, parallel spins lie 1040 meV per spin below this order, with the structure held.", "Cooled in UppASD, the model ends in a spiral or canted state, 1000 meV per spin below this order. In that state the Pu–Pu pairs at 6.64 Å that are opposed in this order have a mean cosine of +1.00. The gain is under twice what the fit misses its own energies by, so it doesn't show which state is really lower.", "In a classical Monte Carlo (UppASD) it is disordered even at a twenty-fifth of the 4020 K of mean field, so no ordering temperature or magnons are given. Its couplings of over a twentieth of the strongest join the spins only into chains. The Curie–Weiss temperature is +4020 K for these classical spins.", "The remaining notes are on the crystal's structure and ground state.", "The crystal's relaxation moved far from the starting structure.", "The crystal's strongest bonds, judged by their lengths, formed layers before its relaxation, and now form a three-dimensional network.", "The ground state's moments on plutonium are the spins alone, without the orbital moments that spin–orbit coupling brings. The real moments on plutonium, and their order, may be quite different, or they may vanish.", "The magnetic order is undecided, since a last start reached a state below the one that is given, and no other orders were tried there.", "Relaxed from the opposed order's symmetrised structure and larger moments, the crystal reaches a state with opposed spins that lies 801 meV per Pu below the state that is given.", "In its magnetic order, a distortion strains the crystal by up to 0.3% and shifts atoms by up to 0.03 Å, which is averaged out in the structure that is given.", "r²SCAN puts the filled 5f levels of plutonium too high and the empty ones too low, so the real gap may be much wider than r²SCAN's, as it was by 1.5 to 2 eV in our tests of three dioxides. Spin–orbit coupling, which is left out, splits the 5f bands of neptunium and plutonium, and may change the band gap markedly."]}, "run_times": {"this_property": ["r²SCAN+rVV10 single point, 19 runs (spin-polarised): from 3.1 min (22 atoms, 40 k-points) to 70 min (22 atoms, 48 k-points) on 16 vCPUs, summing to 6.3 h.", "r²SCAN+rVV10 single point, with its SCF unconverged, 7 runs (spin-polarised): from 3.1 min to 29 min (both of those: 22 atoms, 36 k-points) on 16 vCPUs, summing to 78 min.", "r²SCAN+rVV10 single point, stopped by an error (22 atoms, 40 k-points, spin-polarised): 5.1 min on 16 vCPUs (Intel Xeon).", "UppASD, classical Heisenberg Monte Carlo temperature scan with the model's ground state (4 spins and 4 couplings per cell, supercells of some thousands of spins): 33 s on 16 vCPUs (AMD EPYC).", "Together these used 123 vCPU-hours."]}}